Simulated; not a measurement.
{"formula": "Pt3Si2", "space_group": "Cmcm", "property": "plasma frequency and Fermi velocity", "method": {"name": "r²SCAN", "program": "The DFT code and BoltzTraP2 26.3.1", "known_error": "In our tests on 28 metals, its plasma frequencies missed the measured ones by 13% in the median and were mostly too high, most of all in the magnets Fe and FeSn, at 1.7 and 2.6 times the measured."}, "notes": ["BoltzTraP2 interpolated the bands from 1615 irreducible k-points. The sums over the Fermi surface are at 300 K, without spin–orbit coupling. The plasma frequency is Drude's, unscreened. All electrons are taken to have one mean free path λ, which isn't calculated. Correlations that make electrons heavier are left out."], "values": {"plasma_frequency_eV": 5.57, "rms_fermi_velocity_1e5_m_per_s": 7.83, "resistivity_times_mean_free_path_1e-16_ohm_m2": 13.0, "lowest_plasma_frequency_eV": 4.34, "highest_plasma_frequency_eV": 7.19, "resistivity_times_mean_free_path_along_best_axis_1e-16_ohm_m2": 8.31, "resistivity_times_mean_free_path_along_worst_axis_1e-16_ohm_m2": 20.2}, "structure": {"cell": {"a": 3.261, "b": 12.139, "c": 7.57}, "sites": [["Pt", "4c", 0, 0.4596, 0.25], ["Pt", "8f", 0, 0.3404, 0.5579], ["Si", "4a", 0, 0, 0], ["Si", "4c", 0, 0.2575, 0.25]], "relaxed_in": "r²SCAN", "starting_structure": "a calculated one from the Alexandria database"}, "ground_state": {"method": "r²SCAN", "program": "dft", "energy_above_hull_meV_per_atom": 71, "magnetic_order": "none"}, "notes_on_the_results": {"notes": ["The plasma frequency is 7.19 eV along a, 4.77 along b and 4.34 along c, with a root mean square of 5.57. On their own k-mesh, these sums have 0.29 states per eV and atom at the Fermi level.", "The resistivity times λ is 8.31 × 10⁻¹⁶ Ω m² along a, 16.4 along b and 20.2 along c, with a harmonic mean of 13.0."]}, "run_times": {"this_property": ["r²SCAN single point with band energies (10 atoms, 288 k-points, bands at 96 k-points): 18 s on 4 vCPUs (AMD EPYC).", "r²SCAN single point with band energies, 7 runs (10 atoms, 288 k-points): from 11 s (bands at 264 k-points) to 37 s (bands at 599 k-points) on 16 vCPUs, summing to 2.2 min.", "BoltzTraP2, band interpolation and Boltzmann transport, 4 runs (10 atoms, 6 bands): from 6 s (96 irreducible k-points) to 16 s (1,615 irreducible k-points) on 4 vCPUs (Intel Xeon), summing to 38 s.", "Together these used 40 vCPU-minutes."]}}